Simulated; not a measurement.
{"formula": "Nb2V3B6", "space_group": "Cmmm", "property": "optical response and colour of a metal", "method": {"name": "r²SCAN", "program": "dft", "known_error": "In our tests on 21 metals, its reflectance near 633 nm missed the measured one by 4 percentage points in the median, but by 19 to 28 in copper, TiN and AuAl₂, and in an earlier test by 38 in VN."}, "notes": ["The spectrum is that of independent particles, without local fields or spin–orbit coupling. The free electrons' damping isn't calculated, but taken as 0.1 eV. The transitions between bands are smeared by 0.1 eV, and their lifetimes, which would smooth peaks and dips, are left out.", "A reflectance is a flat surface's at normal incidence, and the colour is that of its mirror reflection in daylight. They and ε are means over polarisations. The film is free-standing and has that mean ε, and the sunlight is AM1.5G. The sphere is far smaller than the wavelength, and a value for a range is a mean over photon energy.", "The lowest plasmon is taken as the first energy at which ε₁ rises through zero with an ε₂ under 2, or under 5 if that zero is sharp. The strongest peak of energy loss can lie far higher. Over 8 eV ε₁ often grazes zero, so the plasmon can be many eV wide, and another zero could have counted. Its energy hasn't been tested against measurement."], "values": {"unscreened_plasma_energy_of_free_electrons_eV": 4.23, "least_unscreened_plasma_energy_over_polarisations_eV": 3.82, "polarisation_of_plasmon_and_onset": "along b", "lowest_plasmon_eV": 23.55, "interband_onset_eV": null, "reflectance_percent": {"450 nm": 49, "550 nm": 51, "633 nm": 53, "650 nm": 53}, "permittivity_at_633_nm": {"ε1": 2.1, "ε2": 21}, "interband_ε2": {"0.5 eV": 62, "0.75 eV": 37, "1 eV": 39, "1.25 eV": 33, "1.5 eV": 28, "2 eV": 21, "3 eV": 16, "5 eV": 11}, "colour_CIELAB": {"L*": 77, "a*": 0, "b*": 3, "C*": 3}, "sunlight_absorbed_by_an_opaque_piece_percent": 42, "daylight_through_a_10_nm_film_percent": 22, "width_of_hyperbolic_range_eV": 0.0, "absorption_of_a_small_sphere_in_water_um2_per_um3": {"400 to 700 nm": 13, "700 to 1350 nm": 4.7}, "mean_interband_ε2_from_800_to_2500_nm": 37}, "structure": {"cell": {"a": 3.042, "b": 21.964, "c": 3.157}, "sites": [["Nb", "4i", 0, 0.3827, 0], ["V", "2a", 0, 0, 0], ["V", "4j", 0, 0.1972, 0.5], ["B", "4i", 0, 0.2727, 0], ["B", "4j", 0, 0.0809, 0.5], ["B", "4j", 0, 0.461, 0.5]], "relaxed_in": "r²SCAN", "starting_structure": "a calculated one from the Open Quantum Materials Database"}, "ground_state": {"method": "r²SCAN", "program": "dft", "energy_above_hull_meV_per_atom": 67, "magnetic_order": "none"}, "notes_on_the_results": {"notes": ["The free electrons' plasma energy is 4.23 eV (4.4 along a, 4.5 along b and 3.8 along c). The plasmon is given for light polarised along b, where the crystal conducts best. That polarisation's ε₁ first rises through zero at 1.10 eV, but with an ε₂ of 29 that is too damped to count as a plasmon. The lowest zero that is sharp, or has little loss, is the plasmon at 23.55 eV.", "For light polarised along b, the ε₂ of the transitions between bands is already over 1 at 0.3 eV, the lowest energy that is looked at, so no onset is given. A clear window, in which it stays under 1 just above the plasmon, is looked for only where the plasmon lies under 5 eV.", "At 633 nm, depending on the polarisation, it reflects 51% along a, 52% along b and 55% along c, a contrast of 4 points.", "The absorption of a small sphere of it in water has no strong, clear peak between 0.5 and 5 eV, but rises to 43 μm² per μm³ by 5 eV. The sphere's plasmon needs ε₁ near −3.5 and a small ε₂.", "From 3.71 eV to 5.29 eV, ε₁ is negative for one polarisation and positive for another, and that is the widest of several such stretches. But to count as hyperbolic it has to be larger in size than ε₂ in both, and no such range is 0.05 eV wide. Within that stretch it comes nearest at 3.98 eV, where ε is 2.2 + 16i along a, 0.11 + 12i along b and −2.1 + 16i along c."]}, "run_times": {"this_property": ["r²SCAN single point with independent-particle optics (11 atoms, 630 k-points, 315-point k-mesh for the optics, 106 bands, k·p interpolation between the k-points): 96 s on 4 vCPUs (Intel Xeon)."]}}